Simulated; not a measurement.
{"formula": "Pd8PtIn2", "space_group": "C2/m", "property": "electric field gradients and quadrupole couplings", "method": {"name": "r²SCAN", "program": "our DFT code", "known_error": "These runs use's own PAW data, which differ from the ground state's."}, "notes": ["The gradients are for atoms at rest. Vzz is the tensor's principal value of largest size. A coupling is the size of eQVzz/h, for the isotope's tabulated quadrupole moment Q (Stone, IAEA, INDC(NDS)-0833, 2021). A site's number counts its element's sites in the structure's order.", "Spin–orbit coupling is left out, which can move the gradients at and beside Pt and In. In our tests it moved some heavy elements' by next to nothing, and Bi's in Bi₂Se₃ by over half.", "We haven't compared a gradient at Pt with measurement, so the known error doesn't cover it."], "caution": "Some of these results are doubtful; see the notes after them.", "structure": {"cell": {"a": 14.145, "b": 4.053, "c": 6.34, "beta": 107.4}, "sites": [["Pd", "4i", 0.0937, 0, 0.4514], ["Pd", "4i", 0.1752, 0, 0.9103], ["Pd", "4i", 0.3582, 0, 0.8097], ["Pd", "4i", 0.4603, 0, 0.2695], ["Pt", "2a", 0, 0, 0], ["In", "4i", 0.2803, 0, 0.343]], "relaxed_in": "r²SCAN", "starting_structure": "a calculated one from the Alexandria database"}, "values": {"sites": {"Pd1": {"Vzz_1e21_V_per_m2": 3.03, "asymmetry": 0.62, "isotope": "105Pd", "quadrupole_coupling_size_MHz": 48.4, "highest_NQR_line_MHz": 13.6}, "Pd2": {"Vzz_1e21_V_per_m2": 1.11, "asymmetry": 0.09, "isotope": "105Pd", "quadrupole_coupling_size_MHz": 17.8, "highest_NQR_line_MHz": 5.33}, "Pd3": {"Vzz_1e21_V_per_m2": 4.33, "asymmetry": 0.63, "isotope": "105Pd", "quadrupole_coupling_size_MHz": 69.2, "highest_NQR_line_MHz": 19.4}, "Pd4": {"Vzz_1e21_V_per_m2": 1.81, "asymmetry": 0.23, "isotope": "105Pd", "quadrupole_coupling_size_MHz": 28.8, "highest_NQR_line_MHz": 8.56}, "Pt": {"Vzz_1e21_V_per_m2": -4.01, "asymmetry": 0.26, "Vzz_axis": "at 54° to its shortest bond (to Pd)"}, "In": {"Vzz_1e21_V_per_m2": 4.27, "asymmetry": 0.98, "isotope": "115In", "quadrupole_coupling_size_MHz": 79.8, "highest_NQR_line_MHz": 12.2}}}, "ground_state": {"method": "r²SCAN", "program": "our DFT code", "energy_above_hull_meV_per_atom": 50, "magnetic_order": "none"}, "notes_on_the_results": {"notes": ["At Pt, a coarser mesh of k-points changes the gradient by 13%.", "By Löwdin's projections in our DFT code, Pt's d orbitals hold 9.04 electrons, and dxy + dx²−y² − (dxz + dyz)/2 − dz² is −0.05, with z along the axis of Vzz. These counts move charge from anions to cations, so they compare only between sites with like neighbours, and to about 0.03 electron. A positive imbalance makes Vzz more positive, but uneven p orbitals, which aren't counted, often outweigh it.", "The gradient at Pd1, Pd2, Pd3, Pd4 and Pt is what is left of large parts that cancel. In our repeats of gradients over 0.3 × 10²¹ V/m² that passed our other checks, our DFT code's and VASP's sizes differed by over a quarter at 3 of 36 sites of Pd.", "At Pd1, Pd2, Pd3, Pd4 and In, a coarser mesh of k-points may change the gradient by up to a quarter, or by 0.04 × 10²¹ V/m² where it is small.", "Where the asymmetry is near 1, Vzz's sign and axis say little."]}, "run_times": {"this_property": ["Our DFT code, r²SCAN single point with electric field gradients (11 atoms, 1,250 k-points): 30 s on 16 vCPUs (Intel Xeon).", "Our DFT code, r²SCAN single point with electric field gradients on a coarser k-mesh as a check (11 atoms, 560 k-points): 64 s on 4 vCPUs (Intel Xeon).", "Our DFT code, r²SCAN single point (11 atoms, 560 k-points): 14 s on 16 vCPUs (AMD EPYC).", "Together these used 16 vCPU-minutes."]}}